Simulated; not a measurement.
{"formula": "RbHgInI4", "space_group": "C2/m", "property": "orbital make-up of the electronic states", "method": {"name": "r²SCAN+rVV10, with Löwdin's projections of the states", "program": "our DFT code", "known_error": "In our tests on 61 crystals, our DFT code and VASP agreed within 0.05 eV on a centre and 1 point on a share nine times in ten, but another choice of orbitals often changes a share by 10 to 60% of itself, and typically moves a centre by 0.1 eV, or by 0.3 for an early metal's d and 0.7 for a metal's p."}, "notes": ["Our DFT code projects the states on free atoms' orbitals, made orthogonal by Löwdin's method, and our own script averages over energy, so counts and shares are approximate.", "A shell's centre is the mean energy of the middle 80% of its filled states, over all its element's atoms, and its marks are the means around their 10% and 90% points. Its count includes its share of the bonds, so a formally empty shell has one too.", "Energies are from the valence-band top, and states are counted down to −17 eV. A shell may have gaps between its marks, so its centre is a mean and needn't be a level. Weight in a distant band can pull a mark far out, and the centre too.", "The shares of the highest filled and the lowest empty state are means over any states that are degenerate with them. Those within 0.3 eV can differ, since a flatter band nearby can outweigh that state.", "These states are calculated without spin–orbit coupling, which would split Hg 5d, I 5p, In 5p and Rb 4p.", "The remaining notes are on the crystal's structure and ground state.", "The gap of a halide in r²SCAN+rVV10 is typically 25 to 35% too narrow, by our tests."], "caution": "Some of these results are doubtful; see the notes after them.", "values": {"filled_shells": {"Rb 4p": {"electrons_per_atom": 6.0, "centre_eV": -10.82, "lower_mark_eV": -10.9, "upper_mark_eV": -10.8}, "Hg 5d": {"electrons_per_atom": 10.0, "centre_eV": -4.69, "lower_mark_eV": -4.9, "upper_mark_eV": -4.5}, "In 5s": {"electrons_per_atom": 1.1, "centre_eV": -6.47, "lower_mark_eV": -12.8, "upper_mark_eV": -4.7}, "In 5p": {"electrons_per_atom": 1.7, "centre_eV": null, "lower_mark_eV": null, "upper_mark_eV": -2.2}, "I 5p": {"electrons_per_atom": 5.3, "centre_eV": -2.05, "lower_mark_eV": -3.8, "upper_mark_eV": -1.2}}, "shares_within_0.3_eV_of_the_valence_band_top_percent": {"I 5p": 20, "In 5p": 2, "In 5s": 1, "the rest": 77}, "shares_within_0.3_eV_of_the_conduction_band_bottom_percent": {"I 5p": 43, "In 5s": 42, "In 5p": 1, "the rest": 14}, "shares_of_the_highest_filled_state_percent": {"I 5p": 24, "In 5p": 1, "the rest": 75}, "shares_of_the_lowest_empty_state_percent": {"I 5p": 42, "In 5s": 42, "the rest": 16}}, "structure": {"cell": {"a": 18.167, "b": 8.214, "c": 8.943, "beta": 107.99}, "sites": [["Rb", "4i", 0.2028, 0, 0.2319], ["Hg", "4i", 0.4899, 0, 0.1773], ["In", "4i", 0.1533, 0, 0.6902], ["I", "4i", 0.0501, 0, 0.8547], ["I", "4i", 0.3, 0, 0.9042], ["I", "8j", 0.1288, 0.267, 0.4996]], "relaxed_in": "r²SCAN+rVV10", "starting_structure": "a calculated one from the Alexandria database"}, "ground_state": {"method": "r²SCAN+rVV10", "program": "our DFT code", "energy_above_hull_meV_per_atom": 64, "magnetic_order": "none"}, "notes_on_the_results": {"notes": ["Part of In 5p lies far down, among the s bands, which pull its lower mark down to −12.3 eV, and can pull its centre too, which comes out at −5.41 eV, so neither is given as a value.", "The highest energy at which Rb 4p holds most of the states is −10.77 eV, and the next band begins 4.90 eV above that.", "The rest of the states lies in shells that aren't named, such as most elements' outer s, or in no orbital, as between the atoms. At the valence-band top it is so large that the named shells are a poor description. Most metals' empty p shells aren't projected on, so their neighbours' counts and shares take in part of that weight.", "The remaining notes are on the crystal's structure and ground state.", "The crystal's strongest bonds, judged by their lengths, formed layers before its relaxation, and now form a three-dimensional network."]}, "run_times": {"this_property": ["Our DFT code, r²SCAN+rVV10 single point with density of states (14 atoms, 48 k-points, 448-point k-mesh for the density of states): 88 s on 16 vCPUs (Intel Xeon)."]}}